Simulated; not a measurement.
{"material": "amorphous Nb₆₁Ti₃₉ oxide", "family": "optical oxide films and glasses", "design": {"base": "Ti", "second": "Nb", "second_percent": 61, "third": null, "third_percent": 0, "fourth": null, "fourth_percent": 0}, "nominal_atomic_percent": {"Nb": 18.46, "O": 69.74, "Ti": 11.8}, "method": "One cell of this glass, which learned potentials quenched from the melt and DFT then relaxed. One cell's values scatter about the glass's. Springs kept the hot anions from pairing. So fast a quench leaves more disorder than a real glass has, and the composition may really crystallise or unmix. VASP then calculated the cells in r²SCAN+rVV10 at one k-point, without spin. A cell counts as relaxed if no force is over 0.15 eV/Å. A learned potential proposes how the ions follow a strain or a field, and directions in which it slides are pinned. That can leave one cell's modulus a fifth too high. The moduli are Voigt's averages, an upper bound. Neighbours are counted within 1.32 times the cation's usual distance to its three nearest anions, and their means are over the cations. The mean bond length averages each kind of bond's median. The formation energy is from the elements' crystals and molecules, whose runs had their own cutoff and k-meshes, with no correction. The electrons' responses are plain r²SCAN's. The spectrum is of independent electrons on a finer mesh, with the empty bands raised by HSE06's shift. Tauc's line is fitted where α is 30,000 to 200,000 per cm, and no gap is given where it ends well below the cells' lowest transitions. The index is at 633 nm, from ε∞ in a finite field, with that spectrum's dispersion.", "check_against_measurements": {"summary": "Against measurements on dense films and bulk glasses of oxides and oxynitrides, this method's mean error, and its root-mean-square error in a change, were: density 1% low and 5% (45 cases); Young's modulus 18% low and 21% (29 cases); index 1% high and 3% (34 cases); dielectric constant κ 3% low and 37% (76 cases); Tauc gap 13% low and 23% (31 cases, and 1 with no value). Over amorphous materials of all sorts, they were 1% high and 2% for 50 bond lengths, and 1% high and 13% for 53 coordination numbers. No formation energy or thermal conductivity was compared.", "properties": {"density": {"bar": "met", "least_change_taken_as_resolved": "12%"}, "Young's modulus": {"bar": "missed, with an error in a change of 21% (23% among films), against a bar of 11% and 64% for predicting no change", "least_change_taken_as_resolved": "26%"}, "refractive index": {"bar": "missed, with an error in a change of 4.1% among films, against a bar of 3.5% and 19% for predicting no change", "least_change_taken_as_resolved": "7%"}, "dielectric constant κ": {"bar": "missed, with an error in a change of 37% (45% among films), against a bar of 15% and 90% for predicting no change", "least_change_taken_as_resolved": "57%"}, "Tauc gap": {"bar": "missed, with an error in a change of 23%, against a bar of 9% and 39% for predicting no change", "least_change_taken_as_resolved": "26%"}, "mean bond length": {"bar": "missed, with an error in a change of 2.7% among films, against a bar of 2% and 22% for predicting no change", "least_change_taken_as_resolved": "4%"}, "mean coordination number": {"bar": "missed, with an error in a change of 13% (15% among films), against a bar of 10% and 69% for predicting no change", "least_change_taken_as_resolved": "17%"}}}, "atoms_in_the_cell": {"Nb": 18, "O": 69, "Ti": 12}, "density_g_per_cm3": 4.019, "youngs_modulus_gpa": 65.186, "mean_coordination": 5.4, "mean_bond_length_angstrom": 1.92, "formation_energy_ev_per_atom": -2.984, "bulk_modulus_gpa": 57.409, "shear_modulus_gpa": 24.866, "failures": [], "structure_from_the_learned_potential": {"cubic_cell_side_angstrom": 11.152, "positions_angstrom": {"Nb": [[1.942, 2.782, 4.839], [5.896, 6.206, 6.719], [5.779, 8.298, 2.637], [7.69, 5.236, 1.677], [0.301, 9.129, 7.652], [5.217, 9.849, 7.118], [3.271, 4.847, 8.058], [4.202, 10.761, 3.785], [8.669, 7.219, 4.78], [10.481, 2.883, 2.465], [8.003, 7.319, 9.753], [7.703, 2.531, 5.404], [5.011, 4.705, 3.528], [6.543, 4.161, 9.384], [9.387, 10.638, 1.272], [0.743, 9.497, 0.157], [1.001, 1.346, 9.729], [3.1, 8.383, 9.749]], "O": [[1.485, 1.955, 0.46], [10.734, 0.086, 10.325], [5.525, 8.056, 7.303], [0.264, 2.046, 8.104], [8.104, 6.558, 0.291], [1.235, 9.648, 6.112], [0.42, 7.28, 7.33], [8.451, 6.314, 3.064], [4.071, 8.844, 3.113], [8.095, 0.89, 4.503], [8.944, 3.961, 1.494], [5.514, 5.972, 4.869], [10.104, 4.617, 7.623], [3.082, 6.717, 9.202], [9.175, 9.014, 5.002], [8.302, 3.772, 9.318], [4.411, 4.481, 9.513], [2.153, 8.288, 0.393], [5.838, 10.684, 8.76], [6.505, 4.023, 2.608], [4.062, 1.349, 4.684], [1.004, 8.724, 9.397], [3.372, 9.502, 8.162], [6.557, 1.814, 6.682], [5.911, 6.504, 2.308], [8.116, 4.455, 5.39], [1.013, 2.259, 3.323], [9.879, 9.144, 11.103], [10.882, 2.952, 10.182], [3.399, 3.913, 4.233], [1.767, 1.204, 5.865], [8.82, 1.119, 8.808], [3.205, 0.236, 2.299], [9.227, 2.558, 6.587], [0.039, 5.779, 10.297], [6.407, 9.146, 1.118], [3.984, 5.042, 1.978], [3.925, 6.092, 6.869], [0.681, 3.889, 5.51], [4.157, 2.546, 0.849], [2.952, 1.672, 9.529], [6.241, 4.608, 0.072], [6.001, 4.466, 7.41], [8.504, 10.036, 2.69], [2.434, 4.514, 10.999], [7.664, 6.926, 6.305], [9.467, 7.012, 8.797], [6.697, 6.25, 8.919], [6.958, 8.361, 4.095], [7.595, 9.145, 9.557], [10.157, 6.159, 5.206], [9.705, 3.191, 4.072], [0.127, 10.187, 1.773], [1.468, 4.798, 8.259], [4.794, 0.202, 10.907], [7.966, 11.01, 11.112], [9.795, 1.309, 1.71], [6.684, 10.228, 6.04], [5.872, 2.359, 9.309], [0.297, 4.321, 1.728], [4.207, 0.723, 7.297], [5.861, 3.208, 4.807], [1.237, 10.98, 8.227], [2.054, 10.806, 10.791], [5.969, 10.653, 3.438], [9.753, 9.786, 7.955], [3.493, 3.304, 6.853], [4.871, 8.659, 10.331], [3.885, 10.021, 5.599]], "Ti": [[4.684, 1.052, 9.171], [0.676, 4.3, 11.103], [6.105, 10.019, 10.665], [9.054, 10.669, 9.484], [4.829, 2.269, 6.088], [7.766, 10.222, 4.493], [11.078, 5.925, 8.476], [4.146, 4.253, 0.35], [3.089, 1.07, 0.669], [2.371, 10.931, 6.814], [9.947, 4.392, 5.744], [9.748, 2.707, 8.423]]}}, "structure_relaxed_by_dft": {"cubic_cell_side_angstrom": 11.146, "positions_angstrom": {"Nb": [[1.958, 2.773, 4.826], [5.9, 6.212, 6.735], [5.791, 8.289, 2.655], [7.677, 5.237, 1.676], [0.282, 9.138, 7.624], [5.234, 9.853, 7.126], [3.257, 4.85, 8.079], [4.195, 10.735, 3.801], [8.678, 7.206, 4.778], [10.493, 2.887, 2.425], [8.01, 7.328, 9.745], [7.715, 2.53, 5.374], [5.022, 4.71, 3.545], [6.548, 4.166, 9.382], [9.347, 10.643, 1.266], [0.687, 9.467, 0.136], [0.985, 1.343, 9.751], [3.081, 8.393, 9.749]], "O": [[1.464, 1.91, 0.466], [10.711, 0.075, 10.345], [5.534, 8.053, 7.331], [0.277, 2.086, 8.118], [8.108, 6.55, 0.281], [1.259, 9.66, 6.112], [0.434, 7.291, 7.274], [8.444, 6.316, 3.064], [4.082, 8.818, 3.147], [8.109, 0.876, 4.489], [8.947, 3.962, 1.5], [5.532, 5.991, 4.871], [10.1, 4.632, 7.595], [3.07, 6.722, 9.196], [9.197, 9.007, 5.018], [8.314, 3.789, 9.32], [4.425, 4.475, 9.515], [2.11, 8.268, 0.37], [5.836, 10.698, 8.775], [6.507, 4.009, 2.62], [4.073, 1.344, 4.678], [0.972, 8.711, 9.367], [3.364, 9.534, 8.171], [6.561, 1.799, 6.65], [5.918, 6.493, 2.307], [8.133, 4.441, 5.32], [1.039, 2.27, 3.305], [9.809, 9.142, 11.05], [10.873, 2.961, 10.207], [3.415, 3.911, 4.264], [1.79, 1.213, 5.877], [8.827, 1.139, 8.817], [3.195, 0.211, 2.311], [9.212, 2.56, 6.584], [0.034, 5.845, 10.273], [6.405, 9.123, 1.117], [3.986, 5.022, 1.988], [3.929, 6.071, 6.872], [0.701, 3.883, 5.511], [4.133, 2.524, 0.839], [2.929, 1.656, 9.513], [6.24, 4.602, 0.083], [6.039, 4.456, 7.403], [8.47, 10.002, 2.677], [2.428, 4.477, 10.965], [7.683, 6.883, 6.31], [9.46, 7.043, 8.751], [6.694, 6.251, 8.934], [6.975, 8.344, 4.113], [7.56, 9.141, 9.548], [10.171, 6.148, 5.197], [9.747, 3.174, 4.054], [0.083, 10.135, 1.762], [1.45, 4.806, 8.266], [4.768, 0.196, 10.913], [7.926, 11.018, 11.104], [9.786, 1.302, 1.698], [6.695, 10.216, 6.049], [5.864, 2.363, 9.298], [0.315, 4.335, 1.705], [4.217, 0.725, 7.302], [5.861, 3.23, 4.819], [1.201, 10.971, 8.229], [2.045, 10.768, 10.78], [5.961, 10.628, 3.444], [9.722, 9.787, 7.951], [3.505, 3.304, 6.893], [4.855, 8.655, 10.329], [3.907, 10.017, 5.619]], "Ti": [[4.673, 1.06, 9.176], [0.657, 4.355, 11.061], [6.09, 10.011, 10.67], [9.033, 10.665, 9.472], [4.835, 2.282, 6.087], [7.793, 10.205, 4.501], [11.069, 5.957, 8.435], [4.143, 4.235, 0.361], [3.083, 1.021, 0.678], [2.377, 10.943, 6.845], [9.969, 4.384, 5.707], [9.744, 2.729, 8.413]]}}, "run_times": ["melt and quench on the learned potential PET-MAD-S 1.6 (with VASP's single points, to correct its pressure), 5 runs (96 to 99 atoms): 7,840 to 8,962 s each on 4 vCPUs (AMD EPYC).", "r²SCAN+rVV10 relaxation in VASP, 6 runs (96 to 99 atoms): 415 to 1,875 s each on 16 vCPUs (AMD EPYC, Intel Xeon).", "r²SCAN response to a field in VASP, 4 runs (96 to 99 atoms): 1,986 to 3,618 s each on 16 vCPUs (AMD EPYC, Intel Xeon).", "r²SCAN+rVV10 force constants in VASP, 4 runs (96 to 99 atoms): 623 to 2,877 s each on 16 vCPUs (AMD EPYC, Intel Xeon).", "r²SCAN+rVV10 elastic constants in VASP, 5 runs (96 to 99 atoms): 1,219 to 2,781 s each on 16 vCPUs (AMD EPYC, Intel Xeon).", "HSE06 levels in VASP, 4 runs (96 to 99 atoms): 202 to 334 s each on 16 vCPUs (AMD EPYC, Intel Xeon).", "r²SCAN optical spectrum in VASP, 4 runs (96 to 99 atoms): 692 to 1,001 s each on 16 vCPUs (AMD EPYC, Intel Xeon).", "melt and quench on the learned potential PET-MAD-S 1.6 (96 atoms): 3,905 s on 4 vCPUs (Intel Xeon).", "r²SCAN+rVV10 elastic constants in VASP, with no result: 1,165 s on 16 vCPUs (AMD EPYC)."]}